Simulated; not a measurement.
{"formula": "Na5LuW4O16", "space_group": "I4_1/a", "property": "effective masses", "method": {"name": "r²SCAN without spin–orbit coupling or phonons, as the bare bands' conductivity masses, averaged over each edge's carriers at 300 K", "program": "The DFT code and BoltzTraP2 26.3.1"}, "notes": ["A carrier's mass is the harmonic mean over directions.", "The distance to the next band is the least at one k-point, among the states within 0.1 eV of the edge.", "Spin–orbit coupling on its heavy atoms can change the masses markedly.", "r²SCAN puts lutetium's filled 4f level too high, so it may form the valence top here or mix into it, where a real crystal's doesn't.", "The remaining notes are on the crystal's structure and ground state.", "In a wide-gap oxide of Ti, V, Nb, Ta, Mo or W, the gap in r²SCAN is typically 0 to 15% below the measured edge of absorption, by our tests."], "caution": "Some of these results are doubtful; see the notes after them.", "structure": {"origin_choice": 2, "cell": {"a": 11.376, "c": 11.202}, "sites": [["Na", "4a", 0, 0.25, 0.125], ["Na", "16f", 0.119, 0.0441, 0.8457], ["Lu", "4b", 0, 0.25, 0.625], ["W", "16f", 0.0915, 0.0665, 0.3665], ["O", "16f", 0.0315, 0.3975, 0.2757], ["O", "16f", 0.0604, 0.3635, 0.786], ["O", "16f", 0.0791, 0.4261, 0.557], ["O", "16f", 0.1837, 0.4644, 0.9785]], "relaxed_in": "r²SCAN", "starting_structure": "a calculated one from the Materials Project"}, "values": {"electron_mass_mₑ": 4.1, "electron_masses_by_direction_mₑ": {"in the ab plane": 3.4, "along c": 7.2}, "electron_density_of_states_mass_mₑ": 3.9, "effective_density_of_conduction_states_at_300_K_per_cm3": 1.9e+20, "conduction_bottom_at": "Γ", "distance_to_the_next_conduction_band_eV": 0.06, "hole_mass_mₑ": 13, "hole_masses_by_direction_mₑ": {"in the ab plane": 14, "along c": 12}, "hole_density_of_states_mass_mₑ": 13, "effective_density_of_valence_states_at_300_K_per_cm3": 1.1e+21, "valence_top_at": "Γ", "distance_to_the_next_valence_band_eV": 0.0}, "ground_state": {"method": "r²SCAN", "program": "dft", "energy_above_hull_meV_per_atom": 0, "magnetic_order": "none"}, "notes_on_the_results": {"notes": ["Two bands meet at the valence top, to within 5 meV."], "on_the_method": {"known_error": "We have no test on bands as narrow as its electrons' and holes', whose masses depend strongly on the functional, and whose real carriers often hop as small polarons."}}, "run_times": {"this_property": ["r²SCAN single point with band energies, 5 runs (52 atoms, 16 k-points): from 12 s (bands at 6 k-points) to 3.1 min (bands at 320 k-points) on 16 vCPUs (AMD EPYC), summing to 7.7 min.", "BoltzTraP2, band interpolation and Boltzmann transport (52 atoms, 28 bands, 91 irreducible k-points): 7 s on 4 vCPUs (AMD EPYC).", "Together these used 2.1 vCPU-hours."]}}